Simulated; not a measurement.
{"formula": "Tl3AgPu2O9", "space_group": "P-3m1", "property": "Bader charges", "method": {"name": "r²SCAN+U (U = 1 eV on Pu), with Bader's analysis of the density", "program": "our DFT code", "known_error": "In our tests on over 100 crystals, our DFT code's and VASP's mean charges of an element differed by 0.01 e in the median, and by about 0.3 e at most, in perchlorates, where our DFT code's match a calculation with all the electrons."}, "notes": ["Sites are numbered by element in the order of the structure's list, and are given only where an element's atoms differ by 0.05 e or more.", "A Bader charge is not an oxidation state: in a salt it's usually smaller, and in an alloy it also counts how the atoms share the space.", "Our own script averages the atoms' charges, and gives any maximum of the density on a bond between two like atoms of a non-metal or metalloid to those atoms.", "The values leave out spin–orbit coupling.", "The remaining notes are on the crystal's structure and ground state.", "With spin–orbit coupling a gap in r²SCAN+U is usually too narrow, so it needn't be nearer the real one than the gap without.", "r²SCAN+U can choose the wrong magnetic order, or give one to a crystal that really has none."], "caution": "The crystal's structure or ground state is in some doubt; see the notes after the results.", "structure": {"cell": {"a": 6.048, "c": 7.511}, "sites": [["Tl", "1a", 0, 0, 0], ["Tl", "2d", "1/3", "2/3", 0.3559], ["Ag", "1b", 0, 0, 0.5], ["Pu", "2d", "1/3", "2/3", 0.8408], ["O", "3e", 0.5, 0, 0], ["O", "6i", 0.1822, 0.8178, 0.6923]], "relaxed_in": "r²SCAN+U (U = 1 eV on Pu)", "starting_structure": "a calculated one from the Alexandria database"}, "values": {"mean_charges_e": {"Tl": 0.81, "Ag": 0.87, "Pu": 2.71, "O": -0.97}, "charges_of_unlike_sites_e": {"O1": -1.03, "O2": -0.94}, "mean_basin_volumes_Å3": {"Tl": 25.2, "Ag": 16.6, "Pu": 13.1, "O": 13.3}}, "ground_state": {"method": "r²SCAN+U", "program": "our DFT code", "energy_above_hull_meV_per_atom": 286, "magnetic_order": "antiferromagnetic"}, "notes_on_the_results": {"notes": ["The remaining notes are on the crystal's structure and ground state.", "The ground state's moments on plutonium are the spins alone, without the orbital moments that spin–orbit coupling brings. The real moments on plutonium, and their order, may be quite different, or they may vanish."]}, "run_times": {"this_property": ["Our DFT code, r²SCAN+U single point with Bader charges (15 atoms, 144 k-points, spin-polarised): 68 s on 4 vCPUs (AMD EPYC)."]}}